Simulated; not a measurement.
{"formula": "CsW2O6", "space_group": "I4_1/amd", "property": "band gap", "method": {"name": "HSE06, without phonons or spin–orbit coupling", "program": "dft", "known_error": "In our tests HSE06 and r²SCAN disagreed on which magnets are half-metals, as on Co₂MnSi and Co₂FeSi, and we have no test of one spin's gap against measurement."}, "notes": ["Those differ slightly, which adds to the error of any difference between the runs, and can by itself fail a check.", "HSE06 exaggerates a metal's splitting of the spins, and can make a half-metal of one that really has no such gap, or no moments.", "The calculation keeps the crystal's symmetry, so it could miss a gap that needs orbitals or charges to order, or atoms to pair.", "Spin–orbit coupling, which is left out, can open a gap in a partly filled 4d or 5d shell.", "An atomic sphere holds only a third to three quarters of a 4d or 5d ion's spin.", "The remaining notes are on the crystal's structure and ground state.", "r²SCAN+U can choose the wrong magnetic order, or give one to a crystal that really has none.", "With a U, an order of the d orbitals can distort a crystal far more than it really does."], "caution": "The crystal's structure or ground state is in some doubt; see the notes after the results.", "values": {"band_gap_eV": 0.0, "gap_of_one_spin_eV": 4.26, "sizes_of_the_largest_moments_within_atomic_spheres_μB": {"W": 0.23}}, "structure": {"origin_choice": 2, "cell": {"a": 7.339, "c": 10.262}, "sites": [["Cs", "4a", 0, 0.75, 0.125], ["W", "8d", 0, 0, 0.5], ["O", "8e", 0, 0.25, 0.1913], ["O", "16g", 0.3143, 0.5643, 0.875]], "relaxed_in": "r²SCAN+U (U = 3 eV on W)", "starting_structure": "a calculated one from the Materials Project"}, "ground_state": {"method": "r²SCAN+U", "program": "dft", "energy_above_hull_meV_per_atom": 9, "band_gap_eV": 0.0, "band_gap_with_spin_orbit_eV": 0.0, "magnetic_order": "ferromagnetic"}, "notes_on_the_results": {"notes": ["The valence and conduction bands overlap, by at least 0.04 eV.", "It is a half-metal in HSE06: the minority spin has a gap of 4.26 eV, with the Fermi level about 4.0 eV above the gap's lower edge.", "In r²SCAN+U it is a half-metal too.", "The remaining notes are on the crystal's structure and ground state.", "The crystal's relaxation began in space group Fd-3m with 18 atoms in the primitive cell, and didn't keep that symmetry.", "The lowest calculated mixture of competing phases rests on the fitted energy of W, with which that metal's compounds are usually off by 0.1 eV for each of its atoms, and seldom by over 0.3. Alloys and other metal-rich compounds of W are left out in r²SCAN+U, and one of them might lower the mixture.", "The crystal comes out as a metal with its U, which suits insulators: a U favours moments, and an order of charges or orbitals that would open a gap can be missed."]}, "run_times": {"this_property": ["HSE06 single point with band energies (18 atoms, 75 k-points, bands at 8 k-points, spin-polarised): 10 min on 16 vCPUs (AMD EPYC).", "HSE06 single point with band energies (18 atoms, 75 k-points, bands at 8 k-points, spin-polarised): 7.0 min on 32 vCPUs (AMD EPYC).", "PBEsol+U single point (18 atoms, 2×2×2 k-mesh, spin-polarised): 51 s on 4 vCPUs (AMD EPYC).", "PBEsol+U search for the lowest filling of the orbitals (18 atoms, 2×2×2 k-mesh, spin-polarised, light settings): 3.8 min on 4 vCPUs (AMD EPYC).", "PBEsol+U single point (18 atoms, 2×2×2 k-mesh, spin-polarised): 12 s on 4 vCPUs (AMD EPYC).", "Together these used 6.8 vCPU-hours."]}}